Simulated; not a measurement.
{"formula": "LaRh2Al2", "space_group": "I4/mmm", "property": "Bader charges", "method": {"name": "r²SCAN, with Bader's analysis of the density", "program": "our DFT code", "known_error": "In our tests on over 100 crystals, our DFT code's and VASP's mean charges of an element differed by 0.01 e in the median, and by about 0.3 e at most, in perchlorates, where our DFT code's match a calculation with all the electrons."}, "notes": ["Sites are numbered by element in the order of the structure's list, and are given only where an element's atoms differ by 0.05 e or more.", "A Bader charge is not an oxidation state: in a salt it's usually smaller, and in an alloy it also counts how the atoms share the space.", "Our own script averages the atoms' charges, and gives any maximum of the density on a bond between two like atoms of a non-metal or metalloid to those atoms.", "Electrons between the atoms, as in an electride, count as an atom's unless the density has a maximum there."], "caution": "The crystal's structure or ground state is in some doubt; see the notes after the results.", "values": {"mean_charges_e": {"La": 1.56, "Rh": -2.26, "Al": 1.48}, "charges_of_unlike_sites_e": {"Rh1": -1.9, "Rh2": -2.63, "Al1": 1.32, "Al2": 1.65}, "mean_basin_volumes_Å3": {"La": 21.2, "Rh": 27.2, "Al": 9.6}}, "structure": {"cell": {"a": 4.271, "c": 20.77}, "sites": [["La", "4e", 0, 0, 0.1313], ["Rh", "4d", 0, 0.5, 0.25], ["Rh", "4e", 0, 0, 0.4317], ["Al", "4c", 0, 0.5, 0], ["Al", "4e", 0, 0, 0.3082]], "relaxed_in": "r²SCAN", "starting_structure": "a calculated one from the Alexandria database"}, "ground_state": {"method": "r²SCAN", "program": "our DFT code", "energy_above_hull_meV_per_atom": 65, "magnetic_order": "none"}, "notes_on_the_results": {"notes": ["The remaining notes are on the crystal's structure and ground state.", "Another structure of this formula, one from OQMD in space group P4/nmm, lies 22 meV per atom below the crystal."]}, "run_times": {"this_property": ["Our DFT code, r²SCAN single point with Bader charges (10 atoms, 512 k-points): 41 s on 4 vCPUs (AMD EPYC)."]}}